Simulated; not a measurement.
{"formula": "AsP", "space_group": "C2/m", "property": "one free layer's structure and bands, and the energy to peel it off the crystal", "method": {"name": "r²SCAN+rVV10, with HSE06 for the gap that is marked so", "program": "dft", "known_error": "In our tests its exfoliation energies lay within the wide scatter of measurements for three crystals and 35% under the one measurement for a fourth, the gaps of 11 monolayers were on average a fifth narrower than tunnelling spectra give on a substrate (which itself narrows them), and the ionisation energies of three dichalcogenides were within 0.15 eV of the usual values on a substrate, so that with the narrow gaps their affinities came out 0.4 to 0.6 eV too large, while wide-gap BN's ionisation energy was 1.5 eV too small. Those tests were all without HSE06."}, "notes": ["Energies are for each Å² that the layer has in the crystal.", "X lies along the layer's a, and Y along its b.", "Here k is in the reciprocal vectors of the layer's cell.", "The layer's values leave out spin–orbit coupling.", "The layer was relaxed with about 14 Å of vacuum between its images, keeping its symmetry, and wasn't tested for distortions or unstable vibrations. Its cell is converged to about 0.3% by its stress, with any steps made between relaxations in fixed cells.", "The space group and the ground state are the bulk crystal's, as are the sizes of the errors in the later notes, though their warnings about the method hold for the layer too."], "caution": "Some of these results are doubtful; see the notes after them.", "values": {"exfoliation_energy_meV_per_Å2": 11.2, "exfoliation_energy_meV_per_atom": 64, "exfoliation_energy_without_relaxing_the_layer_meV_per_Å2": 27.8, "exfoliation_energy_from_a_better_stacking_meV_per_Å2": 11.7, "layer_band_gap_eV": 2.07, "layer_gap_is_direct": false, "layer_least_direct_gap_eV": 2.17, "layer_valence_top_at": "a point near k = (0.12, 0.5)", "layer_conduction_bottom_at": "a point 0.7 of the way from Γ to Y", "layer_band_gap_hse06_eV": 2.47, "layer_ionisation_energy_eV": 6.04, "layer_electron_affinity_eV": 3.98, "layer_magnetic_order": "none", "layer_thickness_between_outermost_nuclei_Å": 1.43, "layer_strain_when_freed_percent": -5.7, "layer_spacing_in_the_crystal_Å": 3.38, "shortest_contact_between_layers_Å": 3.01}, "structure": {"free_layer": {"layer_group_in_its_standard_setting": "p2/m11", "cell": {"a": 3.423, "b": 5.909, "gamma": 90.0}, "columns": ["element", "x", "y", "height_Å"], "atoms": [["As", 0.0, 0.8282, -0.715], ["As", 0.0, 0.1718, 0.715], ["P", 0.5, 0.3391, -0.586], ["P", 0.5, 0.6609, 0.586]], "relaxed_in": "r²SCAN+rVV10"}, "bulk_crystal": {"cell": {"a": 7.072, "b": 3.63, "c": 6.266, "beta": 107.25}, "sites": [["As", "4i", 0.0922, 0, 0.3547], ["P", "4i", 0.4146, 0, 0.1271]], "relaxed_in": "r²SCAN+rVV10", "starting_structure": "a calculated one from the Alexandria database"}}, "ground_state": {"method": "r²SCAN+rVV10", "program": "dft", "energy_above_hull_meV_per_atom": 65, "magnetic_order": "none"}, "notes_on_the_results": {"notes": ["By an estimate from runs of rigid layers, the crystal would gain 0.5 meV/Å² by sliding its layers to another stacking.", "Where the edges lie is less sure than the gap, since other valleys may come close.", "In HSE06, by the DFT code, at the same positions and without spin–orbit coupling, the layer's gap is 2.47 eV, indirect by 0.18 eV. The crystal's gap in HSE06 is zero.", "The shortest contact between the crystal's layers is P–P, which may be partly a chemical bond, unlike those in the van der Waals crystals of our tests.", "The remaining notes are on the crystal's structure and ground state.", "Started from a learned potential's guess instead, DFT relaxes the crystal into another form, with space group C2/m and 24.48 Å³ per atom, which is 4 meV per atom lower.", "Another structure of this formula, one from the Materials Project in space group C2/m too but with its atoms arranged differently, lies 40 meV per atom below the crystal."]}, "run_times": {"this_property": ["r²SCAN+rVV10 single point, 13 runs (4 atoms, 2,700 k-points): 9 to 24 s each on 16 vCPUs, summing to 2.6 min.", "r²SCAN+rVV10 single point, 2 runs (4 atoms, cell with vacuum): 7 s (28 k-points) and 9 s (135 k-points) on 4 vCPUs.", "r²SCAN+rVV10 relaxation in a fixed cell, 7 runs (4 atoms, 135 k-points, cell with vacuum): from 5 s (4 steps) to 9 s (5 steps) on 16 vCPUs, summing to 42 s.", "r²SCAN+rVV10 single point with band energies, 3 runs (4 atoms, 28 k-points, cell with vacuum): from 7 s (bands at 68 k-points) to 16 s (bands at 60 k-points) on 4 vCPUs, summing to 38 s.", "HSE06 single point with band energies, 2 runs (4 atoms): 6 s (30 k-points, bands at 9 k-points) and 24 s (240 k-points, bands at 10 k-points) on 16 vCPUs.", "Together these used 65 vCPU-minutes."]}}